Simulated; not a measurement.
{"formula": "ScCuIn", "space_group": "Pmma", "property": "electric field gradients and quadrupole couplings", "method": {"name": "r²SCAN", "program": "dft", "known_error": "In our tests on 74 crystals, 83 quadrupole couplings of various elements lay typically 10% from the measured ones, and within 25% four times in five, though small ones can be far off."}, "notes": ["The gradients are for atoms at rest. Vzz is the tensor's principal value of largest size. A coupling is the size of eQVzz/h, for the isotope's tabulated quadrupole moment Q (Stone, IAEA, INDC(NDS)-0833, 2021). A site's number counts its element's sites in the structure's order.", "Spin–orbit coupling is left out, which can move the gradients at and beside In. In our tests it moved some heavy elements' by next to nothing, and Bi's in Bi₂Se₃ by over half."], "caution": "Some of these results are doubtful; see the notes after them.", "values": {"sites": {"Sc1": {"Vzz_1e21_V_per_m2": 1.2, "asymmetry": 0.57, "isotope": "45Sc", "quadrupole_coupling_size_MHz": 6.39, "highest_NQR_line_MHz": 1.32}, "Sc2": {"Vzz_1e21_V_per_m2": 1.5, "asymmetry": 0.54, "isotope": "45Sc", "quadrupole_coupling_size_MHz": 8.0, "highest_NQR_line_MHz": 1.66}, "Cu1": {"Vzz_1e21_V_per_m2": 3.06, "asymmetry": 0.53, "Vzz_axis": "along b", "isotope": "63Cu", "quadrupole_coupling_size_MHz": 16.3, "highest_NQR_line_MHz": 8.5}, "Cu2": {"Vzz_1e21_V_per_m2": -3.91, "asymmetry": 0.77, "Vzz_axis": "towards a neighbouring Cu", "isotope": "63Cu", "quadrupole_coupling_size_MHz": 20.8, "highest_NQR_line_MHz": 11.4}, "In1": {"Vzz_1e21_V_per_m2": 7.59, "asymmetry": 0.91, "isotope": "115In", "quadrupole_coupling_size_MHz": 142, "highest_NQR_line_MHz": 22.0}, "In2": {"Vzz_1e21_V_per_m2": -8.12, "asymmetry": 0.41, "isotope": "115In", "quadrupole_coupling_size_MHz": 152, "highest_NQR_line_MHz": 24.9}}}, "structure": {"cell": {"a": 12.885, "b": 3.477, "c": 7.453}, "sites": [["Sc", "2e", 0.25, 0, 0.1713], ["Sc", "4i", 0.051, 0, 0.7872], ["Cu", "2e", 0.25, 0, 0.5665], ["Cu", "4j", 0.0892, 0.5, 0.0668], ["In", "2f", 0.25, 0.5, 0.8368], ["In", "4j", 0.1115, 0.5, 0.4304]], "relaxed_in": "r²SCAN", "starting_structure": "a calculated one from the Alexandria database"}, "ground_state": {"method": "r²SCAN", "program": "dft", "energy_above_hull_meV_per_atom": 8, "magnetic_order": "none"}, "notes_on_the_results": {"notes": ["By Löwdin's projections, Cu1's d orbitals hold 9.73 electrons, and dxy + dx²−y² − (dxz + dyz)/2 − dz² is 0.00, with z along the axis of Vzz; Cu2's d orbitals hold 9.67 electrons, and dxy + dx²−y² − (dxz + dyz)/2 − dz² is 0.00, with z along the axis of Vzz. These counts move charge from anions to cations, so they compare only between sites with like neighbours, and to about 0.03 electron. A positive imbalance makes Vzz more positive, but uneven p orbitals, which aren't counted, often outweigh it.", "At Sc1, Sc2, In1 and In2, a coarser mesh of k-points may change the gradient by up to a quarter, or by 0.04 × 10²¹ V/m² where it is small.", "Where the asymmetry is near 1, Vzz's sign and axis say little.", "The remaining notes are on the crystal's structure and ground state.", "The crystal lies 8 meV per atom above another structure of this formula, one built by analogy with a form of YCuIn, in space group P-62m."]}, "run_times": {"this_property": ["r²SCAN single point with electric field gradients, 2 runs (18 atoms): 21 s (264 k-points) and 47 s (560 k-points) on 16 vCPUs (Intel Xeon).", "r²SCAN single point (18 atoms, 264 k-points): 25 s on 16 vCPUs (AMD EPYC).", "Together these used 25 vCPU-minutes."]}}